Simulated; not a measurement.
{"formula": "Ca2NiIrSb2", "space_group": "Ibam", "property": "orbital make-up of the electronic states", "method": {"name": "r²SCAN, with Löwdin's projections of the states", "program": "our DFT code", "known_error": "In our tests on 61 crystals, our DFT code and VASP agreed within 0.05 eV on a centre and 1 point on a share nine times in ten, but another choice of orbitals often changes a share by 10 to 60% of itself, and typically moves a centre by 0.1 eV, or by 0.3 for an early metal's d and 0.7 for a metal's p."}, "notes": ["Our DFT code projects the states on free atoms' orbitals, made orthogonal by Löwdin's method, and our own script averages over energy, so counts and shares are approximate.", "A shell's centre is the mean energy of the middle 80% of its filled states, over all its element's atoms, and its marks are the means around their 10% and 90% points. Its count includes its share of the bonds, so a formally empty shell has one too.", "Energies are from the Fermi level, and states are counted down to −12 eV, or −17 for Sb 5s and Sb 5p. A shell may have gaps between its marks, so its centre is a mean and needn't be a level. Weight in a distant band can pull a mark far out, and the centre too.", "Densities of states are of both spins, and are converged to about 5%, except beside narrow peaks and in dips. Those at the Fermi level are averaged over about 0.1 eV, so beside a steep edge they take in its tail.", "The rest of the states lies in shells that aren't named, such as most elements' outer s, or in no orbital, as between the atoms. Most metals' empty p shells aren't projected on, so their neighbours' counts and shares take in part of that weight.", "The empty d shell of Ca is projected on for the shares, and not for the counts.", "The d shell of Ca is wide enough to take in part of the neighbours' states, so its weight at the Fermi level can be too high.", "These states are calculated without spin–orbit coupling, which would split Ir 5d and Sb 5p.", "The remaining notes are on the crystal's structure and ground state.", "r²SCAN can give a metal moments that are too large, or that the real one lacks, and can choose the wrong order."], "caution": "The crystal's structure or ground state is in some doubt; see the notes after the results.", "structure": {"cell": {"a": 6.152, "b": 14.169, "c": 6.146}, "sites": [["Ca", "8j", 0.2371, 0.3448, 0], ["Ni", "4a", 0, 0, 0.25], ["Ir", "4b", 0.5, 0, 0.25], ["Sb", "8j", 0.2331, 0.1066, 0]], "relaxed_in": "r²SCAN", "starting_structure": "a calculated one from the Alexandria database"}, "values": {"filled_shells": {"Ni 3d": {"electrons_per_atom": 9.0, "centre_eV": -1.94, "lower_mark_eV": -3.4, "upper_mark_eV": -0.8}, "Ir 5d": {"electrons_per_atom": 8.4, "centre_eV": -2.79, "lower_mark_eV": -4.8, "upper_mark_eV": -1.0}, "Sb 5s": {"electrons_per_atom": 1.7, "centre_eV": -10.14, "lower_mark_eV": -11.0, "upper_mark_eV": -6.4}, "Sb 5p": {"electrons_per_atom": 4.2, "centre_eV": -3.49, "lower_mark_eV": -5.4, "upper_mark_eV": -0.7}}, "states_at_the_fermi_level_per_eV_per_atom": 0.43, "mean_states_per_eV_per_atom_in_ranges_from_the_fermi_level": {"−1.5 to 0 eV": 0.68, "−0.3 to 0 eV": 0.6, "0 to 0.3 eV": 0.47, "0 to 1.5 eV": 0.41}, "shares_at_the_fermi_level_percent": {"Sb 5p": 27, "Ni 3d": 22, "Ca 3d": 22, "Ir 5d": 20, "Sb 5s": 1, "the rest": 9}, "states_at_the_fermi_level_per_eV_per_atom_of_its_element": {"Ca 3d": 0.28, "Ni 3d": 0.57, "Ir 5d": 0.51, "Sb 5s": 0.012, "Sb 5p": 0.34}}, "ground_state": {"method": "r²SCAN", "program": "our DFT code", "energy_above_hull_meV_per_atom": 95, "magnetic_order": "antiferromagnetic", "kind_of_order_is_decided_in_this_method": false}, "notes_on_the_results": {"notes": ["Within 1.5 eV of the Fermi level the density of states, per eV and atom and averaged over about 0.1 eV, is highest (1.23) at the lower end of that range. Within 1.5 eV of the Fermi level it is lowest (0.17) at +1.00 eV.", "The remaining notes are on the crystal's structure and ground state.", "The magnetic order is undecided, since the lowest states are too close to rank with confidence."]}, "run_times": {"this_property": ["Our DFT code, r²SCAN single point with density of states, 2 runs (24 atoms, 108 k-points, 605-point k-mesh for the density of states, spin-polarised): 2.8 to 6.3 min each on 16 vCPUs.", "Of these, the runs added for the analysis of the shells (methods run: r²SCAN) used 44 vCPU-minutes.", "Of these, the runs added for the analysis of the Fermi level (methods run: r²SCAN) used 1.7 vCPU-hours.", "A calculation may also rest on runs that weren't added for it."]}}